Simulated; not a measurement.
{"formula": "MgNi5Sb", "space_group": "P4/mmm", "property": "Mössbauer parameters", "of": {"nucleus": "121Sb"}, "method": {"name": "r²SCAN", "program": "dft", "known_error": "In our tests its isomer shifts missed 16 measured ones by 0.5 mm/s on average, and its quadrupole couplings missed 83 measured ones of various elements, three of them Sb's, by 10% in the median."}, "notes": ["The parameters are for atoms at rest. Velocities are for the γ ray of 37.13 keV. The coupling is eQVzz, for the ground level's tabulated quadrupole moment Q of −543 mb (Stone, IAEA, INDC(NDS)-0833, 2021).", "The hyperfine field rests on the calculated magnetic order, leaves out its orbital and dipolar parts, and isn't given as a value. At Sb in Pd₂MnSb it was 15% too large (Phys. Rev. C 13, OSTI 7362589).", "The isomer shift is against InSb, from the density at the nucleus by a straight line that is fitted to the measured shifts of 16 sites. In our tests that line put InSb itself at +0.47 mm/s, and not at zero. How well it ranks similar crystals hasn't been tested.", "Spin–orbit coupling is left out, which can move the gradients at and beside Sb. In our tests it moved some heavy elements' by next to nothing, and Bi's in Bi₂Se₃ by over half.", "The gradients are those of the magnetic state, whose order, uneven filling of the orbitals or slight distortion can give a site a gradient or an asymmetry that the structure's symmetry forbids."], "caution": "The crystal's structure or ground state is in some doubt; see the notes after the results.", "structure": {"cell": {"a": 3.622, "c": 7.115}, "sites": [["Mg", "1a", 0, 0, 0], ["Ni", "1c", 0.5, 0.5, 0], ["Ni", "4i", 0, 0.5, 0.2509], ["Sb", "1d", 0.5, 0.5, 0.5]], "relaxed_in": "r²SCAN", "starting_structure": "a calculated one from the Open Quantum Materials Database"}, "values": {"sites": {"Sb": {"isomer_shift_mm_per_s": 1.95, "quadrupole_coupling_mm_per_s": 2.65, "Vzz_1e21_V_per_m2": -6.04, "asymmetry": 0, "Vzz_axis": "along c", "contact_hyperfine_field_T": null}}}, "ground_state": {"method": "r²SCAN", "program": "dft", "energy_above_hull_meV_per_atom": 163, "magnetic_order": "antiferromagnetic", "kind_of_order_is_decided_in_this_method": false}, "notes_on_the_results": {"notes": ["At Sb the calculation gives a contact hyperfine field of zero.", "By Löwdin's projections, Sb's valence shell holds 1.65 s and 3.70 p electrons, of which the p orbital along the axis of Vzz holds 1.27 electrons, and the two across it 1.22 each on average. These counts move charge from anions to cations, so they compare only between sites with like neighbours, and to about 0.03 electron. In our tests an imbalance of under 0.2 electron followed the gradient poorly. In a few test crystals an s electron was worth about −19 mm/s of shift, and a p electron +1.", "The remaining notes are on the crystal's structure and ground state.", "The magnetic order is undecided, since the lowest states are too close to rank with confidence. DFT often gives a metal weak moments that the real one lacks, so this one's may not be real."]}, "run_times": {"this_property": ["r²SCAN single point with electric field gradients, 2 runs (14 atoms, spin-polarised): 22 s (972 k-points) and 31 s (484 k-points) on 16 vCPUs.", "r²SCAN single point (14 atoms, 484 k-points, spin-polarised): 20 s on 16 vCPUs (AMD EPYC).", "Together these used 19 vCPU-minutes."]}}